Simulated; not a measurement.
{"formula": "C7H13NO8", "space_group": "P2_1", "property": "effective masses", "method": {"name": "r²SCAN+rVV10 without spin–orbit coupling or phonons, as the bare bands' conductivity masses, averaged over each edge's carriers at 300 K", "program": "The DFT code and BoltzTraP2 26.3.1"}, "notes": ["A carrier's mass is the harmonic mean over directions.", "The distance to the next band is the least at one k-point, among the states within 0.1 eV of the edge.", "A density-of-states mass gives the effective density of states at 300 K, and can lie under the conductivity mass where a band isn't parabolic.", "Values are capped at 50 mₑ. A heavier mass is only rough, and the interpolation's noise can make it far too light.", "Coordinates of k are in the reciprocal axes of the conventional cell.", "The remaining notes are on the crystal's structure and ground state.", "The gap in r²SCAN+rVV10 is typically 20 to 30% too narrow, by our tests."], "caution": "Some of these results are doubtful; see the notes after them.", "structure": {"cell": {"a": 4.975, "b": 13.384, "c": 7.439, "beta": 99.38}, "sites": [["C", "2a", 0.0346, 0, 0.0768], ["C", "2a", 0.0803, 0.0776, 0.9355], ["C", "2a", 0.1192, 0.0296, 0.7565], ["C", "2a", 0.2757, 0.3154, 0.7104], ["C", "2a", 0.3327, 0.2265, 0.4317], ["C", "2a", 0.3457, 0.3308, 0.5208], ["C", "2a", 0.4329, 0.234, 0.2509], ["H", "2a", 0.0247, 0.0359, 0.2075], ["H", "2a", 0.0938, 0.7142, 0.1578], ["H", "2a", 0.1568, 0.4608, 0.9681], ["H", "2a", 0.1179, 0.2034, 0.4059], ["H", "2a", 0.1996, 0.9457, 0.0962], ["H", "2a", 0.2277, 0.6653, -0.0181], ["H", "2a", 0.1879, 0.3775, 0.4439], ["H", "2a", 0.2627, 0.1213, 0.9844], ["H", "2a", 0.2492, 0.8446, 0.4062], ["H", "2a", 0.3062, 0.6186, 0.1943], ["H", "2a", 0.3656, 0.9448, 0.6543], ["H", "2a", 0.3694, 0.3019, 0.0104], ["H", "2a", 0.3737, 0.6288, 0.5156], ["O", "2a", 0.0475, 0.5357, 0.3822], ["O", "2a", 0.0295, 0.2976, 0.7171], ["O", "2a", 0.2881, 0.2929, 0.1353], ["O", "2a", 0.3497, 0.9798, 0.7729], ["O", "2a", 0.3666, 0.6858, 0.7762], ["O", "2a", 0.4038, 0.8796, 0.4814], ["O", "2a", 0.4647, 0.3162, 0.8455], ["O", "2a", 0.5117, 0.6576, 0.4528], ["N", "2a", 0.1528, 0.6479, 0.1]], "relaxed_in": "r²SCAN+rVV10", "starting_structure": "a measured one from the Crystallography Open Database"}, "values": {"electron_mass_mₑ": 8.6, "electron_masses_by_direction_mₑ": {"at 7° from c": 4.1, "at 7° from the normal to the bc plane": 10, "along b": "over 50"}, "electron_density_of_states_mass_mₑ": 10, "effective_density_of_conduction_states_at_300_K_per_cm3": 8e+20, "conduction_bottom_at": "zone-boundary point k = (0.5, 0, 0)", "distance_to_the_next_conduction_band_eV": 0.0, "hole_mass_mₑ": 6.6, "hole_masses_by_direction_mₑ": {"at 9° from [10−1]": 4.1, "along b": 9.4, "at 22° from the normal to the bc plane": 9.8}, "hole_density_of_states_mass_mₑ": 5.6, "effective_density_of_valence_states_at_300_K_per_cm3": 3.3e+20, "valence_top_at": "zone-boundary point k = (0, 0, 0.5)", "distance_to_the_next_valence_band_eV": 0.0}, "ground_state": {"method": "r²SCAN+rVV10", "program": "dft", "energy_above_hull_meV_per_atom": 135, "magnetic_order": "none"}, "notes_on_the_results": {"notes": ["Electrons, whose edge lies at the zone-boundary point k = (0.5, 0, 0): 4.13 mₑ at 7° from c, 10.2 at 7° from the normal to the bc plane and 110 along b, with a harmonic mean of 8.59. Their density-of-states mass, with all bands and valleys, is 10.1 mₑ. At the edge's own wavevector, the next band lies 0.01 eV higher. Among the states within 0.1 eV of the edge, that vertical distance falls to zero.", "The remaining notes are on the crystal's structure and ground state.", "Its volume ends 6% smaller than in the measured structure from which it began. The calculation leaves out thermal and zero-point expansion."], "on_the_method": {"known_error": "We have no test on bands as narrow as its electrons' and holes', whose masses depend strongly on the functional, and whose real carriers often hop as small polarons."}}, "run_times": {"this_property": ["r²SCAN+rVV10 single point with band energies, 5 runs (58 atoms, 24 k-points): from 19 s (bands at 13 k-points) to 2.7 min (bands at 255 k-points) on 16 vCPUs (Intel Xeon), summing to 7.5 min.", "BoltzTraP2, band interpolation and Boltzmann transport (58 atoms, 6 bands, 272 irreducible k-points): 4 s on 4 vCPUs (AMD EPYC).", "Together these used 2.0 vCPU-hours."]}}